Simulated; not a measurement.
{"series": "Al(C2H5)3I* → Al(C2H5)3* + I*, on the clean faces of conductors", "what_changes": "the face", "about": "These values are gathered from the members' own records, and the series may have further members that aren't given here. A pair of members is compared in the methods that have both. The methods disagree on it if two put it in opposite orders, each by more than any stated margin, and it's otherwise too close to tell if one is within that margin. Signs are counted likewise. A percentage is null where the mean size is within the margin. Agreement between methods doesn't show that they're right.", "quantities": [{"quantity": "the reaction's energy, in eV", "methods_and_checks": ["Plane-wave PAW DFT. rev-vdW-DF2 made the structures and vibrations, from starts that learned potentials proposed, and r²SCAN+rVV10, optB88-vdW and RPBE are single points on those structures. optB88-vdW is close kin to rev-vdW-DF2, so their agreement shows little, and RPBE has no dispersion, so it binds large fragments too weakly. A star marks what is adsorbed. Each fragment is alone in its cell on a clean face, where a film that grows is crowded and rough. Energies are electronic, with no zero-point energy unless they say so. Against 9 binding energies of H, O and small molecules on Ru, Rh and Ir, derived from measurements, the mean absolute error was 0.33 eV (29% of the mean size) in rev-vdW-DF2, 0.49 (43%) in r²SCAN+rVV10, 0.33 (29%) in optB88-vdW and 0.29 (25%) in RPBE. In rev-vdW-DF2, all of them were too strong. RPBE's error is mostly that of NH₃ and two alkanes, which it binds too weakly or not at all. In rev-vdW-DF2, 7 differences between them of over 0.2 eV (0.61 on average) were 25% off, and 100% had the right sign. So rev-vdW-DF2 missed our pass mark (0.2 eV and 25%, with differences under 50% off and 85% right in sign). Trends between faces are barely tested. No measured case had a halogen, a precursor or a large ligand, or was on Mo or a compound. In all 26 whole reactions that were checked against tabulated enthalpies (of metal halides, carbonyls and RuO₄), all four methods put the way from the gaseous precursor to the film too far uphill, by a mean 1.6 to 1.9 eV a molecule (47% to 57% of the mean size). Their spread doesn't show this error, and how it's shared among the steps is unknown."], "members": [{"member": "Al₃Sc(111)", "rev-vdW-DF2": -0.44, "r²SCAN+rVV10": -0.46, "optB88-vdW": -0.36, "RPBE": -0.19}, {"member": "Al₃Ta(110)", "rev-vdW-DF2": -0.45, "r²SCAN+rVV10": -0.61, "optB88-vdW": -0.29, "RPBE": -0.1}, {"member": "D0₂₃-ZrAl₃(110)", "rev-vdW-DF2": -0.55, "r²SCAN+rVV10": -0.72, "optB88-vdW": -0.39, "RPBE": -0.23}, {"member": "γ-TiAl(110)", "rev-vdW-DF2": -0.2, "r²SCAN+rVV10": -0.32, "optB88-vdW": -0.06, "RPBE": 0.13}, {"member": "η₂-CuAl(001)", "rev-vdW-DF2": -0.35, "r²SCAN+rVV10": -0.38, "optB88-vdW": -0.29, "RPBE": -0.16}, {"member": "θ-CuAl₂(001)", "rev-vdW-DF2": -0.14, "r²SCAN+rVV10": -0.31, "optB88-vdW": -0.05, "RPBE": 0.07}, {"member": "θ-CuAl₂(101)", "rev-vdW-DF2": -0.41, "r²SCAN+rVV10": -0.59, "optB88-vdW": -0.34, "RPBE": -0.2}], "agreement": {"margin": 0.05, "all methods but RPBE": {"on_each_member's_sign": {"agree": 6, "disagree": 0, "too_close_to_tell": 1}, "on_each_pair's_order": {"agree": 13, "disagree": 1, "too_close_to_tell": 7}}, "all methods": {"on_each_member's_sign": {"agree": 5, "disagree": 2}, "on_each_pair's_order": {"agree": 12, "disagree": 3, "too_close_to_tell": 6}}, "r²SCAN+rVV10 against rev-vdW-DF2": {"on_each_member's_sign": {"agree": 7, "disagree": 0}, "on_each_pair's_order": {"agree": 17, "disagree": 0, "too_close_to_tell": 4}, "mean_difference": -0.121, "mean_absolute_difference_as_percent_of_the_mean_size": 33.5, "mean_absolute_difference_in_changes_between_members_as_percent_of_their_mean_size": 44.5}, "optB88-vdW against rev-vdW-DF2": {"on_each_member's_sign": {"agree": 6, "disagree": 0, "too_close_to_tell": 1}, "on_each_pair's_order": {"agree": 13, "disagree": 0, "too_close_to_tell": 8}, "mean_difference": 0.109, "mean_absolute_difference_as_percent_of_the_mean_size": 29.9, "mean_absolute_difference_in_changes_between_members_as_percent_of_their_mean_size": 29.7}, "RPBE against rev-vdW-DF2": {"on_each_member's_sign": {"agree": 5, "disagree": 2}, "on_each_pair's_order": {"agree": 12, "disagree": 2, "too_close_to_tell": 7}, "mean_difference": 0.266, "mean_absolute_difference_as_percent_of_the_mean_size": 73.2, "mean_absolute_difference_in_changes_between_members_as_percent_of_their_mean_size": 45.6}}}, {"quantity": "the barrier, as the rise from the reactants to the highest of them, the top and the products, in eV", "methods_and_checks": ["Plane-wave PAW DFT. rev-vdW-DF2 made the structures and vibrations, from starts that learned potentials proposed, and r²SCAN+rVV10, optB88-vdW and RPBE are single points on those structures. optB88-vdW is close kin to rev-vdW-DF2, so their agreement shows little, and RPBE has no dispersion, so it binds large fragments too weakly. A star marks what is adsorbed. Each fragment is alone in its cell on a clean face, where a film that grows is crowded and rough. Energies are electronic, with no zero-point energy unless they say so. Against 15 barriers of small molecules on Ru, Rh, Ir and NiAl, derived from measurements (three are those of functionals that match molecular beams, one of them RPBE), the mean absolute error was 0.41 eV (46% of the mean size) in rev-vdW-DF2, 0.50 (55%) in r²SCAN+rVV10, 0.35 (39%) in optB88-vdW and 0.16 (18%) in RPBE. On average rev-vdW-DF2 put the 7 from the gas 0.56 eV (77%) too low, the 5 splittings on the surface 0.29 eV (31%) too low and the 3 recombinations 0.28 eV (22%) too high. In rev-vdW-DF2, 29 differences between them of over 0.2 eV (0.87 on average) were 58% off, and 86% had the right sign. So rev-vdW-DF2 missed our pass mark (0.2 eV and 25%, with differences under 50% off and 85% right in sign). RPBE met it. Trends between faces are barely tested. No measured case had a halogen, a precursor or a large ligand, or was on Mo or a silicide. In all 26 whole reactions that were checked against tabulated enthalpies (of metal halides, carbonyls and RuO₄), all four methods put the way from the gaseous precursor to the film too far uphill, by a mean 1.6 to 1.9 eV a molecule (47% to 57% of the mean size). Their spread doesn't show this error, and how it's shared among the steps is unknown."], "members": [{"member": "Al₃Sc(111)", "rev-vdW-DF2": 0.07, "r²SCAN+rVV10": 0.08, "optB88-vdW": 0.09, "RPBE": 0.19}, {"member": "Al₃Ta(110)", "note": "On the lowest proposed path DFT couldn't converge this step's saddle, so the barrier is only an estimate, which may be too high or too low.", "rev-vdW-DF2": 0.32, "r²SCAN+rVV10": 0.35, "optB88-vdW": 0.29, "RPBE": 0.28}, {"member": "Al₃Ti(110)", "note": "On the lowest proposed path DFT couldn't converge this step's saddle, so the barrier is only an estimate, which may be too high or too low.", "rev-vdW-DF2": 0.32, "r²SCAN+rVV10": 0.41, "optB88-vdW": 0.3, "RPBE": 0.28}, {"member": "D0₂₃-ZrAl₃(110)", "note": "On the lowest proposed path DFT couldn't converge this step's saddle, so the barrier is only an estimate, which may be too high or too low.", "r²SCAN+rVV10": 0.72, "optB88-vdW": 0.68, "RPBE": 0.67}, {"member": "γ-TiAl(110)", "note": "On the lowest proposed path DFT couldn't converge this step's saddle, so the barrier is only an estimate, which may be too high or too low. Further bonds part past its top.", "rev-vdW-DF2": 0.33, "r²SCAN+rVV10": 0.41, "optB88-vdW": 0.33, "RPBE": 0.45}, {"member": "η₂-CuAl(001)", "note": "On the lowest proposed path DFT couldn't converge this step's saddle, so the barrier is only an estimate, which may be too high or too low.", "rev-vdW-DF2": 0.52, "optB88-vdW": 0.5, "RPBE": 0.47}, {"member": "θ-CuAl₂(001)", "note": "On the lowest proposed path DFT couldn't converge this step's saddle, so the barrier is only an estimate, which may be too high or too low.", "rev-vdW-DF2": 0.46, "r²SCAN+rVV10": 0.55, "optB88-vdW": 0.45, "RPBE": 0.35}, {"member": "θ-CuAl₂(101)", "note": "On the lowest proposed path DFT couldn't converge this step's saddle, so the barrier is only an estimate, which may be too high or too low.", "rev-vdW-DF2": 0.19, "r²SCAN+rVV10": 0.22, "optB88-vdW": 0.18, "RPBE": 0.11}]}]}